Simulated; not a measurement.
{"formula": "LaSn2S4", "space_group": "Cmcm", "property": "band gap", "method": {"name": "HSE06, without phonons or spin–orbit coupling, but for the values that name the coupling", "program": "dft", "known_error": "In our tests HSE06 closed several narrow gaps, of up to 0.3 eV, and an optical one of 0.75 eV. A zero can also be false where the real crystal has a lower symmetry."}, "notes": ["The calculation keeps the crystal's symmetry, so it could miss a gap that needs orbitals or charges to order, or atoms to pair."], "structure": {"cell": {"a": 3.976, "b": 12.841, "c": 13.305}, "sites": [["La", "4c", 0, 0.1134, 0.25], ["Sn", "8f", 0, 0.3686, 0.0644], ["S", "4a", 0, 0, 0], ["S", "4c", 0, 0.4544, 0.25], ["S", "8f", 0, 0.2767, 0.6216]], "relaxed_in": "r²SCAN+rVV10", "starting_structure": "a calculated one from the Alexandria database"}, "values": {"band_gap_eV": 0.0, "band_gap_with_spin_orbit_eV": 0.0}, "ground_state": {"method": "r²SCAN+rVV10", "program": "dft", "energy_above_hull_meV_per_atom": 126, "band_gap_eV": 0.0, "band_gap_with_spin_orbit_eV": 0.0, "magnetic_order": "none"}, "notes_on_the_results": {"notes": ["When HSE06 is made self-consistent with spin–orbit coupling, there is still no gap."]}, "run_times": {"this_property": ["HSE06 single point with band energies (14 atoms, 54 k-points, bands at 10 k-points): 32 s on 16 vCPUs (Intel Xeon).", "r²SCAN+SOC single point with band energies (14 atoms, 80 k-points, with a search for the band edges over many further k-points): 63 s on 16 vCPUs (Intel Xeon).", "HSE06+SOC single point with band energies (14 atoms, 54 k-points, bands at 4 k-points): 5.1 min on 32 vCPUs (Intel Xeon).", "r²SCAN single point (14 atoms, 24 k-points): 15 s on 4 vCPUs (Intel Xeon).", "r²SCAN single point (14 atoms, 324 k-points): 8 s on 16 vCPUs (Intel Xeon).", "r²SCAN single point with band energies (14 atoms, 180 k-points, bands at 124 k-points): 17 s on 16 vCPUs (Intel Xeon).", "Together these used 3.3 vCPU-hours."]}}